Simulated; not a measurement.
{"formula": "Nb3SIBr6", "space_group": "P3m1", "property": "orbital make-up of the electronic states", "method": {"name": "r²SCAN+rVV10, with Löwdin's projections of the states", "program": "our DFT code", "known_error": "In our tests on 61 crystals, our DFT code and VASP agreed within 0.05 eV on a centre and 1 point on a share nine times in ten, but another choice of orbitals often changes a share by 10 to 60% of itself, and typically moves a centre by 0.1 eV, or by 0.3 for an early metal's d and 0.7 for a metal's p."}, "notes": ["Our DFT code projects the states on free atoms' orbitals, made orthogonal by Löwdin's method, and our own script averages over energy, so counts and shares are approximate.", "A shell's centre is the mean energy of the middle 80% of its filled states, over all its element's atoms, and its marks are the means around their 10% and 90% points. Its count includes its share of the bonds, so a formally empty shell has one too.", "Energies are from the valence-band top, and states are counted down to −17 eV. A shell may have gaps between its marks, so its centre is a mean and needn't be a level. Weight in a distant band can pull a mark far out, and the centre too.", "The shares of the highest filled and the lowest empty state are means over any states that are degenerate with them. Those within 0.3 eV can differ, since a flatter band nearby can outweigh that state.", "The rest of the states lies in shells that aren't named, such as most elements' outer s, or in no orbital, as between the atoms. Most metals' empty p shells aren't projected on, so their neighbours' counts and shares take in part of that weight.", "These states are calculated without spin–orbit coupling, which would split Br 4p and I 5p."], "caution": "The crystal's structure or ground state is in some doubt; see the notes after the results.", "values": {"filled_shells": {"Nb 4d": {"electrons_per_atom": 4.0, "centre_eV": -2.49, "lower_mark_eV": null, "upper_mark_eV": -0.1}, "S 3p": {"electrons_per_atom": 4.3, "centre_eV": -3.08, "lower_mark_eV": -4.7, "upper_mark_eV": -1.1}, "I 5p": {"electrons_per_atom": 5.2, "centre_eV": -2.71, "lower_mark_eV": -5.0, "upper_mark_eV": -1.5}, "Br 4p": {"electrons_per_atom": 5.2, "centre_eV": -3.51, "lower_mark_eV": -5.2, "upper_mark_eV": -1.7}}, "shares_within_0.3_eV_of_the_valence_band_top_percent": {"Nb 4d": 81, "Br 4p": 10, "S 3p": 4, "I 5p": 2, "the rest": 2}, "shares_within_0.3_eV_of_the_conduction_band_bottom_percent": {"Nb 4d": 70, "Br 4p": 24, "S 3p": 2, "the rest": 4}, "shares_of_the_highest_filled_state_percent": {"Nb 4d": 78, "Br 4p": 12, "S 3p": 4, "I 5p": 3, "the rest": 3}, "shares_of_the_lowest_empty_state_percent": {"Nb 4d": 72, "Br 4p": 24, "S 3p": 1, "the rest": 4}}, "structure": {"cell": {"a": 7.209, "c": 6.353}, "sites": [["Nb", "3d", 0.133, 0.867, 0], ["S", "1a", 0, 0, 0.2734], ["I", "1b", "1/3", "2/3", 0.7482], ["Br", "3d", 0.5016, 0.4984, 0.2224], ["Br", "3d", 0.8325, 0.1675, 0.735]], "relaxed_in": "r²SCAN+rVV10", "starting_structure": "a calculated one, made by putting other elements into a structure from the Materials Project or the Crystallography Open Database and relaxing it with the learned potential PET-OMat"}, "ground_state": {"method": "r²SCAN+rVV10", "program": "our DFT code", "energy_above_hull_meV_per_atom": 3, "magnetic_order": "none"}, "notes_on_the_results": {"notes": ["Part of Nb 4d lies far down, among the s bands, which pull its lower mark down to −7.7 eV, so that isn't given as a value.", "The remaining notes are on the crystal's structure and ground state.", "At its size, the gap in r²SCAN+rVV10 is typically 20 to 40% too narrow, by our tests, and can be under half the real one."]}, "run_times": {"this_property": ["Our DFT code, r²SCAN+rVV10 single point with density of states (11 atoms, 5×5×5 k-mesh, 9×9×9 k-mesh for the density of states): 29 s on 16 vCPUs (Intel Xeon)."]}}